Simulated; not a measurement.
{"formula": "Na2UNpO6", "space_group": "P2_1/c", "property": "orbital make-up of the electronic states", "method": {"name": "r²SCAN+U (U = 1 eV on uranium and 1 eV on Np), with Löwdin's projections of the states", "program": "dft", "known_error": "We haven't tested it with a U on an f shell, and without a U another choice of orbitals often changes a share by 10 to 60% of itself, and typically moves a centre by 0.1 eV, or by 0.3 for an early metal's d and 0.7 for a metal's p."}, "notes": ["The DFT code projects the states on free atoms' orbitals, made orthogonal by Löwdin's method, and our own script averages over energy, so counts and shares are approximate.", "A shell's centre is the mean energy of the middle 80% of its filled states, over all its element's atoms, and its marks are the means around their 10% and 90% points. Its count includes its share of the bonds, so a formally empty shell has one too.", "What a shell has below the lowest energy that is counted, as in the 2s bands of N, O and F, is left out, so its count can be short.", "Energies are from the valence-band top, and states are counted down to −12 eV. A shell may have gaps between its marks, so its centre is a mean and needn't be a level. Weight in a distant band can pull a mark far out, and the centre too.", "The U lowers the filled states of the shell that it acts on and raises the empty ones, so these figures depend on its size.", "In reality the 5f states of U and Np are much changed by spin–orbit coupling and by correlation, which are left out, so their figures are only a rough guide.", "The shares of the highest filled and the lowest empty state are means over any states that are degenerate with them. Those within 0.3 eV can differ, since a flatter band nearby can outweigh that state.", "The rest of the states lies in shells that aren't named, such as most elements' outer s, or in no orbital, as between the atoms. Most metals' empty p shells aren't projected on, so their neighbours' counts and shares take in part of that weight.", "The d shells of U and Np are wide enough to take in part of the neighbours' states, so their weight in the filled states can be too high.", "The remaining notes are on the crystal's structure and ground state.", "The ground state's moments on uranium and neptunium are the spins alone, without the orbital moments that spin–orbit coupling brings. The real moments on uranium and neptunium, and their order, may be quite different, or they may vanish.", "In our tests on UO₂, CeO₂ and CeF₃, the gap in r²SCAN+U was about 1 to 3 eV too narrow (against the measured gaps in Chen and Kaltsoyannis, J. Phys. Chem. C 126, 11426, 2022; Lukens et al., Chemical Science, 2023; and Itoh et al., Journal of Luminescence, 2009).", "With spin–orbit coupling a gap in r²SCAN+U is usually too narrow, so it needn't be nearer the real one than the gap without.", "r²SCAN+U can choose the wrong magnetic order, or give one to a crystal that really has none."], "caution": "The crystal's structure or ground state is in some doubt; see the notes after the results.", "values": {"filled_shells": {"U 6d": {"electrons_per_atom": 1.6, "centre_eV": -3.95, "lower_mark_eV": -4.8, "upper_mark_eV": -2.5}, "U 5f": {"electrons_per_atom": 2.6, "centre_eV": -1.53, "lower_mark_eV": -3.5, "upper_mark_eV": 0.0}, "Np 6d": {"electrons_per_atom": 1.6, "centre_eV": -3.94, "lower_mark_eV": -4.8, "upper_mark_eV": -2.6}, "Np 5f": {"electrons_per_atom": 3.6, "centre_eV": -1.67, "lower_mark_eV": -3.5, "upper_mark_eV": -0.2}, "O 2p": {"electrons_per_atom": 4.7, "centre_eV": -2.94, "lower_mark_eV": -4.5, "upper_mark_eV": -1.6}}, "shares_within_0.3_eV_of_the_valence_band_top_percent": {"U 5f": 51, "Np 5f": 37, "O 2p": 11, "U 6d": 1, "the rest": 1}, "shares_within_0.3_eV_of_the_conduction_band_bottom_percent": {"Np 5f": 78, "U 5f": 9, "O 2p": 9, "U 6d": 1, "the rest": 2}, "shares_of_the_highest_filled_state_percent": {"U 5f": 99}, "shares_of_the_lowest_empty_state_percent": {"Np 5f": 62, "U 5f": 26, "O 2p": 9, "the rest": 3}}, "structure": {"cell": {"a": 5.767, "b": 5.872, "c": 10.024, "beta": 124.09}, "sites": [["Na", "4e", 0.2597, 0.0365, 0.7529], ["U", "2a", 0, 0, 0], ["Np", "2d", 0.5, 0, 0.5], ["O", "4e", 0.1382, 0.0386, 0.2389], ["O", "4e", 0.2571, 0.6947, 0.0563], ["O", "4e", 0.3623, 0.2073, 0.051]], "relaxed_in": "r²SCAN+U (U = 1 eV on uranium and 1 eV on Np)", "starting_structure": "a calculated one from the Alexandria database"}, "ground_state": {"method": "r²SCAN+U", "program": "dft", "energy_above_hull_meV_per_atom": 55, "magnetic_order": "antiferromagnetic", "kind_of_order_is_decided_in_this_method": false}, "notes_on_the_results": {"notes": ["The remaining notes are on the crystal's structure and ground state.", "The magnetic order is undecided, since the lowest states are too close to rank with confidence.", "The electrons with a U may settle in several states, and this is the lowest that a search found in this cell."]}, "run_times": {"this_property": ["r²SCAN+U single point with density of states (20 atoms, 75 k-points, 700-point k-mesh for the density of states, spin-polarised): 5.4 min on 16 vCPUs (AMD EPYC)."]}}